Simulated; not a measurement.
{"formula": "Ba2MnNbS6", "space_group": "R-3m", "property": "band gap", "method": {"name": "HSE06, without phonons or spin–orbit coupling", "program": "dft", "known_error": "In our tests HSE06 left no gap in two magnets that are measured to have one of about 1 eV or more."}, "notes": ["The calculation keeps the crystal's symmetry, so it could miss a gap that needs orbitals or charges to order, or atoms to pair.", "The remaining notes are on the crystal's structure and ground state.", "Without a U, r²SCAN can turn an insulating sulfide or selenide with moments into a metal, as r²SCAN did GaV₄S₈ in our tests, though most such metals had no gap in HSE06 either.", "r²SCAN can give a metal moments that are too large, or that the real one lacks, and can choose the wrong order."], "structure": {"cell": {"a": 6.836, "c": 34.364}, "sites": [["Ba", "6c", 0, 0, 0.1216], ["Ba", "6c", 0, 0, 0.2928], ["Mn", "6c", 0, 0, 0.4141], ["Nb", "3a", 0, 0, 0], ["Nb", "3b", 0, 0, 0.5], ["S", "18h", 0.1664, 0.8336, 0.6255], ["S", "18h", 0.1652, 0.8348, 0.4568]], "relaxed_in": "r²SCAN", "starting_structure": "a calculated one from the Alexandria database"}, "values": {"band_gap_eV": 0.0}, "ground_state": {"method": "r²SCAN", "program": "dft", "energy_above_hull_meV_per_atom": 48, "band_gap_eV": 0.0, "magnetic_order": "antiferromagnetic"}, "notes_on_the_results": {"notes": ["The bands touch, cross or nearly do, so any gap is under 0.05 eV.", "The band edges aren't followed once the gap has closed, so how far the bands overlap or have crossed is unknown."]}, "run_times": {"this_property": ["HSE06 single point with band energies (40 atoms, 9 k-points, bands at 14 k-points, spin-polarised): 4.5 min on 32 vCPUs (AMD EPYC).", "PBEsol+U single point, 2 runs (40 atoms, 6 k-points, spin-polarised): 36 to 37 s each on 4 vCPUs (AMD EPYC).", "PBEsol+U search for the lowest filling of the orbitals (40 atoms, 6 k-points, spin-polarised, light settings): 82 s on 4 vCPUs (AMD EPYC).", "HSE06 single point with band energies (40 atoms, 9 k-points, bands at 14 k-points, spin-polarised): 30 min on 32 vCPUs (AMD EPYC).", "Together these used 19 vCPU-hours."]}}